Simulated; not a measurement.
{"formula": "C14H15N5O", "space_group": "P-1", "property": "relaxed structure and formation energy", "method": {"name": "r²SCAN+rVV10", "program": "dft", "known_error": "On molecular and organic crystals with hydrogen in our tests, none with a Hubbard U, it put 14 formation energies 0.1 eV per atom below their measured enthalpies, and made volumes 5% too small, on average. Its competing phases and elements may have used any of our builds. Put on one zero, their energies agreed within 0.13 meV per atom in nine of ten, but about one magnetic run in fifty ended in another state."}, "notes": ["The hull is built from a list of measured and predicted phases of these elements, in the same method. Most of those were relaxed by a learned potential and then loosely by DFT, which in a few left the potential's cell as it was.", "The formation energy leaves out zero-point energy, which matters with so much hydrogen, and in our tests those of compounds rich in N–H bonds lay 0.06 to 0.19 eV per atom below their measured enthalpies.", "The cohesive energy is relative to free atoms, and not to free molecules.", "An organic compound can lie far above the hull and still keep, since its bonds change only over high barriers.", "The groups are judged by their atoms' distances, and leave out bonds to metals.", "A label such as C1 counts that element's sites, in the structure's order.", "The formation energy is relative to graphite, H₂ molecules, O₂ molecules and N₂ molecules.", "Our list of phases has no other structure of this formula, so none was compared."], "caution": "Some of these results are doubtful; see the notes after them.", "structure": {"cell": {"a": 5.91, "b": 10.058, "c": 10.626, "alpha": 93.17, "beta": 98.93, "gamma": 102.21}, "sites": [["C", "2i", -0.0031, 0.4966, 0.1882], ["C", "2i", 0.0523, 0.6254, 0.1246], ["C", "2i", 0.1178, 0.2976, 0.8981], ["C", "2i", 0.1355, 0.8596, 0.0167], ["C", "2i", 0.1524, 0.0424, 0.345], ["C", "2i", 0.1612, 0.9156, 0.3847], ["C", "2i", 0.1789, 0.6595, 0.476], ["C", "2i", 0.3042, 0.7812, 0.0369], ["C", "2i", 0.3282, 0.25, 0.2456], ["C", "2i", 0.3337, 0.1181, 0.2899], ["C", "2i", 0.3533, 0.8558, 0.3706], ["C", "2i", 0.4394, 0.3286, 0.5965], ["C", "2i", 0.463, 0.0673, 0.6839], ["C", "2i", 0.4739, 0.9398, 0.7226], ["H", "2i", 0.003, 0.0856, 0.3567], ["H", "2i", 0.0043, 0.6409, 0.4174], ["H", "2i", 0.0195, 0.8616, 0.4285], ["H", "2i", 0.1718, 0.956, 0.9741], ["H", "2i", 0.1775, 0.7167, 0.5665], ["H", "2i", 0.215, 0.561, 0.4978], ["H", "2i", 0.291, 0.3337, 0.8742], ["H", "2i", 0.3208, 0.4704, 0.165], ["H", "2i", 0.2972, 0.2842, 0.5166], ["H", "2i", 0.3112, 0.1075, 0.6958], ["H", "2i", 0.33, 0.8821, 0.7635], ["H", "2i", 0.3745, 0.3132, 0.6863], ["H", "2i", 0.476, 0.8144, 0.01], ["H", "2i", 0.4802, 0.301, 0.2056], ["H", "2i", 0.4886, 0.4384, 0.5911], ["O", "2i", 0.1917, 0.5403, 0.7746], ["N", "2i", 0.0761, 0.1799, 0.9514], ["N", "2i", 0.1524, 0.3066, 0.2515], ["N", "2i", 0.1725, 0.4285, 0.1997], ["N", "2i", 0.2636, 0.6643, 0.0908], ["N", "2i", 0.3563, 0.7282, 0.4068]], "relaxed_in": "r²SCAN+rVV10", "before_relaxation": {"source": "a measured one from the Crystallography Open Database", "space_group": "P-1", "cell": {"a": 6.049, "b": 10.142, "c": 11.047, "alpha": 92.55, "beta": 96.06, "gamma": 101.29}, "sites": [["C", "2i", 0.0015, 0.4955, 0.1848], ["C", "2i", 0.0565, 0.6262, 0.1255], ["C", "2i", 0.1077, 0.2971, 0.8955], ["C", "2i", 0.1391, 0.8596, 0.0237], ["C", "2i", 0.1568, 0.0452, 0.3408], ["C", "2i", 0.1661, 0.9205, 0.3822], ["C", "2i", 0.1865, 0.6652, 0.4782], ["C", "2i", 0.3033, 0.7833, 0.0424], ["C", "2i", 0.3269, 0.251, 0.2418], ["C", "2i", 0.3341, 0.1195, 0.2867], ["C", "2i", 0.3553, 0.861, 0.3709], ["C", "2i", 0.4389, 0.3219, 0.5929], ["C", "2i", 0.4662, 0.0634, 0.6827], ["C", "2i", 0.477, 0.9377, 0.723], ["H", "2i", 0.0285, 0.081, 0.3492], ["H", "2i", 0.0429, 0.6468, 0.4282], ["H", "2i", 0.0446, 0.8743, 0.4186], ["H", "2i", 0.1759, 0.9417, 0.9889], ["H", "2i", 0.177, 0.7207, 0.5494], ["H", "2i", 0.2247, 0.582, 0.5025], ["H", "2i", 0.2513, 0.3292, 0.8729], ["H", "2i", 0.3008, 0.4653, 0.171], ["H", "2i", 0.321, 0.2732, 0.5332], ["H", "2i", 0.3373, 0.0985, 0.6913], ["H", "2i", 0.3546, 0.8899, 0.7576], ["H", "2i", 0.389, 0.3153, 0.6724], ["H", "2i", 0.4458, 0.8149, 0.0181], ["H", "2i", 0.4527, 0.2976, 0.2092], ["H", "2i", 0.4734, 0.4148, 0.5747], ["O", "2i", 0.1857, 0.5441, 0.7817], ["N", "2i", 0.0696, 0.1798, 0.9466], ["N", "2i", 0.153, 0.3052, 0.2454], ["N", "2i", 0.1739, 0.4294, 0.1956], ["N", "2i", 0.2656, 0.6662, 0.0938], ["N", "2i", 0.3602, 0.7349, 0.4096]]}}, "values": {"formation_energy_eV_per_atom": -0.048, "energy_above_hull_meV_per_atom": 234, "cohesive_energy_eV_per_atom": 4.9, "band_gap_eV": 1.48, "gap_is_direct": false, "least_direct_gap_eV": 1.51, "density_g_per_cm3": 1.47, "volume_Å3_per_atom": 8.68, "magnetic_order": "none", "covalent_groups_of_non_metals_per_formula_unit": {"C14H15N5O": 1}, "dimensions_of_bonding": 0, "is_polar": false, "nearest_neighbours_Å": {"H–N": 1.02, "C–H": 1.08, "C–O": 1.23, "C–N": 1.29, "C–C": 1.37}, "neighbours": {"C1": "1 O at 1.23 Å, 1 N at 1.35 Å and 1 C at 1.49 Å", "C2 and C11": "1 N at 1.34 to 1.36 Å and 2 C at 1.39 to 1.49 Å", "C3, C4, C8 and C9": "1 H at 1.09 Å, 1 N at 1.29 to 1.33 Å and 1 C at 1.39 to 1.44 Å (N–C–C 122°)", "C5, C6, C13 and C14": "1 H at 1.08 to 1.09 Å and 2 C at 1.37 to 1.42 Å (C–C–C 121 to 122°)", "C7 and C12": "3 H at 1.09 to 1.10 Å and 1 N at 1.44 to 1.45 Å", "C10": "3 C (2 at 1.40 and 1 at 1.44 Å)", "H1, H2, H3, H4, H5, H6, H7, H9, H10, H11, H12, H13, H14 and H15": "1 C at 1.08 to 1.10 Å", "H8": "1 N at 1.02 Å, facing 1 O at 2.88 Å (N–H···O 135°, beyond van der Waals contact), with 1 N to the side at 2.21 Å (N–H···N 106°)", "O": "1 C at 1.23 Å", "N1 and N4": "2 C at 1.33 to 1.34 Å (117° apart)", "N2": "1 C at 1.29 Å and 1 N at 1.36 Å (C–N–N 114°)", "N3": "1 H at 1.02 Å, 1 C at 1.35 Å and 1 N at 1.36 Å (C–N–N 122°)", "N5": "3 C (1 at 1.36, 1 at 1.44 and 1 at 1.45 Å)"}, "lowest_mixture_of_other_formulas": [{"formula": "NH3", "space_group": "P2_13", "share_of_atoms": 0.457, "formation_energy_eV_per_atom": -0.365, "structure_is_from": "the Materials Project"}, {"formula": "C", "share_of_atoms": 0.386}, {"formula": "NH4CH2O2N", "space_group": "Ibam", "share_of_atoms": 0.157, "formation_energy_eV_per_atom": -0.731, "structure_is_from": "the Materials Project"}], "energy_above_that_mixture_meV_per_atom": 234}, "measured": ["Measured at an unlisted temperature: a = 6.049 Å, b = 10.142 Å, c = 11.047 Å, α = 92.55°, β = 96.06° and γ = 101.29° (Acta Crystallographica E, 2006; COD 2209756). The relaxed volume is 7.9% smaller. In the measured cell, the relaxed fractional coordinates put every atom but H within 0.10 Å of its measured place, and every H within 0.29 Å. A measured place of H is often rough, above all where it was found with X-rays, which hardly see H and put it too near the atom that it is bonded to."], "notes_on_the_results": {"notes": ["DFT reaches this structure both by itself and after a learned potential has taken the relaxation's first steps. No distortion of lower symmetry was looked for, except any that an order of spins or orbitals brings, so the crystal may be unstable against one.", "Its volume ends 8% smaller than in the measured structure from which it began. The calculation leaves out thermal and zero-point expansion.", "The strongest bonds, judged by their lengths, form separate C₁₄H₁₅ON₅ groups, and the shortest contact between those is H–H at 2.14 Å. Between atoms other than H it is C–O at 3.20 Å.", "No moments survive from a start with parallel spins.", "The band gap is indirect, from the zone-boundary point k = (0, 0, 0.5) to the zone-boundary point k = (0.5, 0, −0.5). The least direct gap lies at Γ. Here k is in the reciprocal axes of the conventional cell.", "In our tests on crystals of molecules, so narrow a gap in r²SCAN+rVV10 was typically 25 to 40% narrower than HSE06's, which may itself be too narrow."]}, "run_times": {"relaxation_and_ground_state": ["The learned potential PET-MAD, first guess at the structure, which DFT may not use (70 atoms): 48 s on 4 vCPUs (Intel Xeon).", "r²SCAN+rVV10 single point, 2 runs (70 atoms, 16 k-points, spin-polarised): 16 to 18 s each on 16 vCPUs (AMD EPYC).", "r²SCAN+rVV10 relaxation, 5 runs (70 atoms): from 10 s (12 k-points, 2 steps) to 46 s (16 k-points, 15 steps) on 16 vCPUs (AMD EPYC), summing to 2.0 min.", "r²SCAN+rVV10 single point with band energies, 2 runs (70 atoms, 16 k-points): 22 s (bands at 82 k-points) and 28 s (bands at 81 k-points) on 16 vCPUs (AMD EPYC).", "Together these used 58 vCPU-minutes."]}}